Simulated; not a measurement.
{"formula": "C32H34N2O2S2", "space_group": "P-1", "property": "refractive index and optical absorption", "method": {"name": "r²SCAN+rVV10 by independent particles, moved to HSE06's gap, without excitons, local fields, phonons or spin–orbit coupling", "program": "dft", "known_error": "In our tests on three crystals of molecules or rare-gas atoms the refractive index was 6 to 9% too high, partly because their relaxed cells are denser than the measured ones."}, "notes": ["Local fields, which are strong in a molecule or a molecular ion, would lower the index most along its bonds, and can halve the birefringence, though they hardly changed a carbonate's.", "The onsets rest on HSE06's gap, which is too narrow in such crystals, and leave out excitons, which lower a real edge and so take back much of that error, or reverse it. In our two tests, that gap lay 0.3 and 0.4 eV above the measured edge of absorption.", "Coordinates of k are in the reciprocal axes of the conventional cell."], "caution": "Some of these results are doubtful; see the notes after them.", "values": {"refractive_index_at_long_wavelengths": 2.06, "electronic_permittivity": 4.25, "refractive_index_at_589_nm": 1.78, "refractive_index_at_589_nm_by_polarisation": {"at 30° from c": 1.42, "at 45° from a": 1.6, "at 36° from b": 2.22}, "birefringence_at_long_wavelengths": 0.948, "birefringence_at_589_nm": 0.794, "abbe_number": null, "onset_of_direct_absorption_at_1_per_μm_eV": 1.51, "onset_above_band_gap_eV": 0.4, "onset_of_direct_absorption_at_10_per_μm_eV": 1.51, "direct_absorption_at_589_nm_per_μm": 0.38, "efficiency_of_an_ideal_solar_cell_0.5_μm_thick_by_direct_absorption_percent": 15.0}, "structure": {"cell": {"a": 5.059, "b": 8.19, "c": 15.51, "alpha": 83.22, "beta": 89.45, "gamma": 85.18}, "sites": [["C", "2i", 0.0478, 0.2015, 0.2791], ["C", "2i", 0.0878, 0.4877, 0.534], ["C", "2i", 0.07, 0.3533, 0.2284], ["C", "2i", 0.1114, 0.3307, 0.5946], ["C", "2i", 0.2046, 0.1538, 0.352], ["C", "2i", 0.2081, 0.6762, 0.0275], ["C", "2i", 0.2616, 0.9288, 0.9195], ["C", "2i", 0.2461, 0.4614, 0.2508], ["C", "2i", 0.2959, 0.1655, 0.7973], ["C", "2i", 0.2777, 0.5859, 0.5639], ["C", "2i", 0.3839, 0.7605, 0.9588], ["C", "2i", 0.4035, 0.498, 0.6363], ["C", "2i", 0.3861, 0.2603, 0.3742], ["C", "2i", 0.4251, 0.201, 0.7087], ["C", "2i", 0.4266, 1.0062, 0.8455], ["C", "2i", 0.4058, 0.4173, 0.3249], ["H", "2i", 0.0546, 0.6128, 0.8286], ["H", "2i", 0.0962, 0.88, 0.7378], ["H", "2i", 0.0166, 0.6568, 0], ["H", "2i", 0.063, 0.9145, 0.895], ["H", "2i", 0.0848, 0.1524, 0.7872], ["H", "2i", 0.1821, 0.0371, 0.3908], ["H", "2i", 0.1682, 0.7519, 0.0805], ["H", "2i", 0.2322, 1.0111, 0.9702], ["H", "2i", 0.2601, 0.5792, 0.2119], ["H", "2i", 0.3063, 0.2696, 0.8352], ["H", "2i", 0.2988, 0.556, 0.0554], ["H", "2i", 0.4236, 0.6826, 0.9065], ["H", "2i", 0.4072, 0.0958, 0.6724], ["H", "2i", 0.3631, 0.7852, 0.2858], ["H", "2i", 0.3784, 0.9714, 0.1301], ["H", "2i", 0.4679, 0.916, 0.7992], ["H", "2i", 0.4221, 0.2261, 0.0132], ["O", "2i", 0.0121, 0.7909, 0.4071], ["N", "2i", 0.305, 0.3447, 0.655], ["S", "2i", 0.3964, 0.7781, 0.5382]], "relaxed_in": "r²SCAN+rVV10", "starting_structure": "a measured one from the Crystallography Open Database"}, "ground_state": {"method": "r²SCAN+rVV10", "program": "dft", "energy_above_hull_meV_per_atom": 140, "magnetic_order": "none"}, "notes_on_the_results": {"notes": ["Every transition is moved up by 0.49 eV, which makes the least direct gap 1.51 eV, as in HSE06. The band gap in HSE06 is 1.11 eV, and without phonons nothing is absorbed between the two.", "The transition across r²SCAN+rVV10's least direct gap, at the zone-boundary point k = (0.5, 0, −0.5), is weak: its Kane energy 2|p|²/m is 0.23 eV, as a mean over polarisations. The first transition at that point whose mean Kane energy is 1 eV or more lies 1.85 eV higher. But absorption is strong just above that gap, so the transition across the least direct gap doesn't describe the edge.", "Some polarisation reaches 1 per μm at 1.51 eV, and each has done so by 2.72 eV. But they don't all reach it at once until 3.86 eV.", "Up to 9 eV, the mean ε₂, smoothed by 0.1 eV, has 8 peaks, of which the lowest in energy and the most prominent are 6.0 at 1.6 eV, 2.2 at 4.0 eV, 2.3 at 5.1 eV and 2.5 at 5.9 eV.", "Light of 589 nm lies above the direct gap, so the index there is the real part of a complex one, which we haven't tested and which can change fast with the wavelength. The mean index rises by 0.2626 from 656 to 486 nm, for an Abbe number of 3.0, which doesn't count, since the crystal absorbs at or near those wavelengths.", "Sunlight (AM1.5G) offers 44.0 mA/cm² above the band gap of 1.11 eV, of which a film 500 nm thick on a mirror, with no reflection at its front, absorbs 20.4 by direct transitions. With only the radiative loss of a perfect absorber with that gap, a film's efficiency would be 15.0%. With so indirect a gap a real film also absorbs with a phonon's help, as silicon does, and could be far more efficient.", "The remaining notes are on the crystal's structure and ground state.", "Its volume ends 6% smaller than in the measured structure from which it began. The calculation leaves out thermal and zero-point expansion.", "In our tests on crystals of molecules, so narrow a gap in r²SCAN+rVV10 was typically 25 to 40% narrower than HSE06's, which may itself be too narrow."]}, "run_times": {"this_property": ["HSE06 single point with band energies (72 atoms, 18 k-points, bands at 6 k-points): 65 s on 32 vCPUs (Intel Xeon).", "r²SCAN+rVV10 single point with independent-particle optics (72 atoms, 56 k-points, 260 bands, k·p interpolation between the k-points): 2.3 min on 16 vCPUs (Intel Xeon).", "r²SCAN+rVV10 single point with independent-particle optics (72 atoms, 56 k-points, 1 k-point for the optics, 85 empty bands): 66 s on 16 vCPUs (Intel Xeon).", "Together these used 89 vCPU-minutes."]}}